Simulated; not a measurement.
{"material": "amorphous Si₅₀Ba₃₃Ti₁₇ oxide", "nominal_atomic_percent": {"Ba": 12.36, "O": 62.55, "Si": 18.73, "Ti": 6.37}, "how_its_cells_were_made": "The learned potential PET-MAD-S 1.6 cooled 6 melts of about 100 atoms (starting temperature 3700 to 4300 K) at 82 to 95 K/ps, with its pressure corrected to DFT's, to 45% of their starting temperature, and then to 300 K in a few ps. VASP, in r²SCAN+rVV10 without spin, then relaxed each glass's atoms and volume at 0 K. Springs kept the hot anions from pairing. So fast a quench leaves more disorder than a real glass has, and the composition may really crystallise or unmix.", "cell": "Number 2 of 6. One cell's values scatter about the glass's.", "atoms_in_the_cell": {"Ba": 12, "O": 62, "Si": 18, "Ti": 7}, "structure": {"method": "A learned potential's quench, last relaxed in r²SCAN+rVV10 by our DFT code.", "cubic_cell_side_angstrom": 11.569, "positions_angstrom": {"Ba": [[7.29, 7.6, 5.97], [8.24, 0.29, 1.39], [7.79, 8.01, 10.65], [3.93, 6.61, 3.01], [1.25, 10.71, 2.89], [1.93, 1.2, 9.88], [6.01, 1.54, 9.47], [4.53, 2.26, 2.64], [6.73, 0.42, 5.45], [0.39, 5.57, 10.06], [4.9, 5.25, 9.69], [10.63, 1.14, 6.39]], "O": [[0.02, 3.14, 10.48], [1.45, 5.86, 1.56], [1.36, 10.62, 0.31], [5.78, 4.8, 3.05], [1.89, 8.29, 2.48], [6.29, 11.29, 11.22], [10.65, 0.72, 10.36], [7.12, 11.43, 7.87], [9.05, 10.21, 11.02], [1.7, 1.04, 7.05], [7.6, 5.21, 6.7], [4.17, 10.48, 1.0], [1.99, 3.36, 1.39], [5.11, 8.88, 10.48], [8.21, 5.0, 0.73], [3.49, 7.59, 5.48], [10.42, 8.16, 6.69], [5.17, 4.24, 6.61], [9.63, 10.89, 8.49], [9.66, 3.65, 6.14], [3.97, 10.92, 9.84], [11.01, 7.21, 2.47], [7.11, 2.82, 2.2], [5.56, 9.65, 5.92], [6.4, 7.48, 3.65], [6.27, 9.26, 1.73], [11.27, 10.34, 5.2], [0.51, 7.94, 0.19], [8.34, 7.9, 1.7], [5.75, 11.56, 2.93], [3.12, 11.12, 5.21], [4.41, 4.46, 0.93], [8.68, 1.58, 3.94], [8.95, 2.62, 11.06], [9.87, 2.61, 8.57], [2.99, 9.35, 7.36], [3.69, 2.17, 11.47], [7.81, 8.84, 8.3], [6.52, 3.7, 11.01], [11.43, 9.75, 9.91], [1.02, 6.79, 7.29], [4.19, 9.44, 3.44], [2.66, 3.89, 6.27], [8.81, 4.31, 3.72], [3.88, 7.26, 8.44], [2.21, 4.43, 3.72], [6.79, 3.12, 4.9], [10.31, 10.09, 2.22], [8.79, 10.23, 6.25], [2.22, 8.75, 10.08], [8.54, 4.81, 9.62], [9.3, 8.58, 4.44], [6.11, 6.68, 1.11], [3.9, 3.06, 8.59], [11.33, 4.17, 2.82], [4.22, 1.71, 6.33], [10.27, 5.71, 7.82], [2.62, 4.59, 10.61], [7.34, 2.91, 7.52], [10.94, 6.0, 5.25], [0.3, 3.23, 5.19], [2.41, 1.9, 4.55]], "Si": [[3.96, 3.22, 7.02], [5.1, 10.23, 2.34], [1.85, 3.41, 4.96], [2.79, 0.95, 5.91], [11.04, 6.65, 6.74], [10.09, 9.38, 5.62], [10.15, 10.76, 10.03], [8.23, 10.31, 7.85], [10.28, 2.32, 10.12], [6.75, 3.88, 6.36], [3.17, 3.66, 0.22], [4.96, 10.44, 11.11], [8.11, 4.07, 11.0], [1.24, 4.44, 2.34], [6.79, 7.75, 2.15], [0.85, 7.39, 1.72], [1.0, 9.36, 11.02], [7.9, 2.96, 3.63]], "Ti": [[3.71, 9.12, 9.2], [4.0, 9.46, 5.32], [6.35, 4.71, 1.43], [9.77, 8.52, 2.67], [9.03, 4.16, 7.76], [10.43, 4.39, 4.54], [2.71, 7.57, 7.09]]}}, "density": {"method": "The volume that VASP's r²SCAN+rVV10 gave after the learned potential's quench.", "known_error": "It was 4% from the measured density (root mean square) in 45 oxide glasses and dense films.", "g_per_cm3": 3.73}, "thermal_conductivity": {"method": "Calculated by the harmonic theory of Allen and Feldman, in r²SCAN+rVV10 without spin, by our plane-wave PAW DFT code. That relaxed the cell's atoms again at its volume, to 0.003 eV/Å, and found its force constants by perturbation theory, at 500 eV and Γ. They were interpolated to 4×4×4 wavevectors, with the long-ranged forces of the Born charges. A mode's diffusivity sums its couplings to the others by the heat flux, and we gave that sum's delta function a Gaussian's standard deviation of 1.2 meV, which is four spacings of the lower half of the modes. The modes have Bose–Einstein statistics, and the structure is frozen at every temperature. Anharmonicity, the long free paths of sound waves, any electrons' heat and a film's interfaces are left out.", "known_error": "It usually reads low, and it failed its check on films. For about 55 bulk oxide glasses at room temperature, it gave a median 0.8 of the measured value, and 0.65 to 1.1 for eight in ten. About a quarter of those were measured as diffusivities, which we multiplied by our own heat capacities. For 19 oxide and nitride films the median was 0.8 too, but that range was 0.5 to 1.6, and it predicted the changes between one laboratory's films no better than assuming none. In–Zn and In–Ga–Zn oxides read 0.45 to 0.75, and no oxide of Hf or Zr could be checked. Other temperatures are nearly unchecked, and the cold values can be much lower still, as Si₃N₄'s was at 100 K.", "cautions": ["Some of these results are doubtful; see the notes after them."], "at_300_k_w_per_m_k": 0.583, "along_x_y_and_z_at_300_k_w_per_m_k": [0.599, 0.523, 0.627], "by_temperature_w_per_m_k": {"100 K": 0.348, "150 K": 0.441, "200 K": 0.504, "250 K": 0.549, "300 K": 0.583, "400 K": 0.629, "500 K": 0.658, "600 K": 0.676}, "notes_on_the_results": {"cautions": ["In this cell, some interpolated modes away from Γ are imaginary, and are left out."]}}, "dielectric_response": {"method": "Perturbation theory in r²SCAN+rVV10 by our DFT code, on a shifted 2×2×2 mesh, with the ions' part from the harmonic modes at Γ. One soft mode can dominate that part in a cell.", "known_error": "These weren't themselves checked against measurements. In 356 oxide cells both constants were a median 2% above those of a method in VASP, whose static constant erred by about 25% against measured oxides. That one was 1.6 to 1.8 times too high for five of nine films with much La or Zr, and only 0.4 to 0.6 of the four highest measured constants, those of Nb₂O₅, SrTa₂O₆, LaLuO₃ and a bismuth borate.", "electronic_dielectric_constant": 2.93, "static_dielectric_constant": 12.3, "mean_born_charges_e": {"Ba": 2.69, "O": -1.89, "Si": 3.2, "Ti": 3.95}}, "run_times": ["r²SCAN+rVV10 relaxation, perturbation theory with a field and Allen–Feldman sums in our DFT code (99 atoms): 507 s on 16 vCPUs (AMD EPYC)."]}